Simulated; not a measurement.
{"formula": "Tl3Sc(PO4)2", "space_group": "P-3m1", "property": "relaxed structure and formation energy", "method": {"name": "r²SCAN", "program": "our DFT code", "known_error": "On oxides and halides in our tests, it missed measured formation enthalpies by 0.07 eV per atom and volumes by 1% on average. Its competing phases and elements may have used any of our builds. Put on one zero, their energies agreed within 0.13 meV per atom in nine of ten, but about one magnetic run in fifty ended in another state."}, "notes": ["A learned potential took the relaxation's first steps, and DFT finished it. No distortion of lower symmetry was looked for, except any that an order of spins or orbitals brings, so the crystal may be unstable against one.", "The values with spin–orbit coupling rest on a further run, with no atom moved. All the others leave it out. In our tests on six compounds, our DFT code and VASP differed by 0.01 eV per atom on average in the coupling's effect on the formation energy.", "The hull is built from a list of measured and predicted phases of these elements, in the same method. Most of those were relaxed by a learned potential and then loosely by DFT, which in a few left the potential's cell as it was.", "In our tests the cohesive energies of 22 transition metals missed by 0.4 eV per atom on average, and a compound carries its elements' errors in proportion.", "Without spin–orbit coupling, which lowers free atoms of Tl, Pb, Bi and Po, the cohesive energy is too high.", "A label such as Tl1 counts that element's sites, in the structure's order.", "Our list of phases has no other structure of this formula, so none was compared.", "The gap in r²SCAN is typically 20 to 30% too narrow, by our tests.", "With spin–orbit coupling a gap in r²SCAN is usually too narrow, so it needn't be nearer the real one than the gap without."], "structure": {"cell": {"a": 5.493, "c": 8.17}, "sites": [["Tl", "1a", 0, 0, 0], ["Tl", "2d", "1/3", "2/3", 0.2245], ["Sc", "1b", 0, 0, 0.5], ["P", "2d", "1/3", "2/3", 0.7103], ["O", "2d", "1/3", "2/3", 0.8972], ["O", "6i", 0.1799, 0.8201, 0.6477]], "relaxed_in": "r²SCAN", "before_relaxation": {"source": "a calculated one, made by putting other elements into a structure from the Materials Project or the Crystallography Open Database and relaxing it with the learned potential PET-OMat", "space_group": "P-3m1", "cell": {"a": 5.542, "c": 8.33}, "sites": [["Tl", "1a", 0, 0, 0], ["Tl", "2d", "1/3", "2/3", 0.2227], ["Sc", "1b", 0, 0, 0.5], ["P", "2d", "1/3", "2/3", 0.7085], ["O", "2d", "1/3", "2/3", 0.8936], ["O", "6i", 0.1799, 0.8201, 0.6464]]}}, "values": {"formation_energy_eV_per_atom": -2.291, "energy_above_hull_meV_per_atom": 25, "cohesive_energy_eV_per_atom": 5.13, "band_gap_eV": 3.89, "gap_is_direct": false, "least_direct_gap_eV": 4.02, "density_g_per_cm3": 6.6, "volume_Å3_per_atom": 15.25, "magnetic_order": "none", "formation_energy_with_spin_orbit_eV_per_atom": -2.251, "band_gap_with_spin_orbit_eV": 3.66, "least_direct_gap_with_spin_orbit_eV": 3.69, "dimensions_of_bonding": 3, "is_polar": false, "nearest_neighbours_Å": {"P–O": 1.53, "Sc–O": 2.09, "Tl–O": 2.67}, "neighbours": {"Tl1": "12 O (6 at 3.28 and 6 at 3.35 Å) and 6 Tl at 3.66 Å", "Tl2": "7 O (1 at 2.67 and 6 at 2.94 Å) and 3 Tl at 3.66 Å [3 more O at 3.32 Å]", "Sc": "6 O at 2.09 Å [ScO₆ octahedron]", "P": "4 O (1 at 1.53 and 3 at 1.55 Å)", "O1": "1 P at 1.53 Å and 7 Tl (1 at 2.67, 3 at 3.28 and 3 at 3.32 Å)", "O2": "1 P at 1.55 Å, 1 Sc at 2.09 Å (P–O–Sc 164°) and 3 Tl (2 at 2.94 and 1 at 3.35 Å)"}, "shortest_distances_of_other_pairs_Å": {"Tl–P": 3.22, "Tl–Sc": 3.89}, "lowest_mixture_of_other_formulas": [{"formula": "Tl3PO4", "space_group": "P6_3", "share_of_atoms": 0.571, "formation_energy_eV_per_atom": -1.68, "structure_is_from": "the Materials Project"}, {"formula": "ScPO4", "space_group": "I4_1/amd", "share_of_atoms": 0.429, "formation_energy_eV_per_atom": -3.164, "structure_is_from": "the Materials Project"}], "energy_above_that_mixture_meV_per_atom": 25}, "notes_on_the_results": {"notes": ["Through its 12 O, Tl1 shares faces with 6 Tl and 2 Sc, and edges with 6 Tl and 6 P. Through its 7 O, Tl2 shares faces with 3 Tl, edges with 3 Sc and 3 P, and corners with 6 Tl and 1 P. Through its 6 O, Sc shares faces with 2 Tl, edges with 6 Tl, and corners with 6 P. Through its 4 O, P shares edges with 6 Tl, and corners with 1 Tl and 3 Sc.", "The formation energy is relative to hcp Tl, hcp Sc (ferromagnetic in r²SCAN, unlike the real metal; the moments lower that metal by about 40 meV per Sc atom), black P (measured enthalpies usually start from red P or else from white P, which lies higher) and O₂ molecules.", "No moments survive from a start with parallel spins.", "The band gap is indirect, from M to L. The least direct gap lies at a point near k = (0.47, 0, 0.4). Here k is in the reciprocal axes of the conventional cell."]}, "run_times": {"relaxation_and_ground_state": ["The learned potential PET-MAD, first guess at the structure, which DFT may not use (14 atoms): 17 s on 4 vCPUs (AMD EPYC).", "Our DFT code, r²SCAN single point, 2 runs (14 atoms): 7 s (36 k-points) and 8 s (75 k-points, spin-polarised) on 4 vCPUs (Intel Xeon).", "Our DFT code, r²SCAN relaxation (14 atoms, 75 k-points, 8 steps): 13 s on 4 vCPUs (Intel Xeon).", "Our DFT code, r²SCAN relaxation (14 atoms, 240 k-points, 2 steps): 13 s on 16 vCPUs (Intel Xeon).", "Our DFT code, r²SCAN single point with band energies, 3 runs (14 atoms, 75 k-points): from 8 s (bands at 39 k-points) to 22 s (bands at 12 k-points) on 4 vCPUs (Intel Xeon), summing to 44 s.", "Our DFT code, r²SCAN+SOC single point with band energies, 2 runs (14 atoms, 36 k-points): 9 s (bands at 11 k-points) and 16 s (with a search for the band edges over many further k-points) on 16 vCPUs (Intel Xeon).", "Together these used 16 vCPU-minutes."]}}